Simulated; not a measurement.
{"material": "amorphous SiO₂/largely crystalline HfO₂ with an oxide layer of 75% Ge and 25% Ta", "family": "dipole layers between amorphous silica and largely crystalline hafnia", "design": {"dopant": "Ta", "codopant": "Ge", "share": 75}, "added_cations_1e14_per_cm2": {"Ge": 5.44, "Ta": 1.81}, "method": "Learned potentials made this structure. NEP89 quenched the two films, and PET-MAD relaxed them, and then, with every mass set to 25 u, melted the middle of the stack at 5000 K, held it at 3200 K for 4.5 ps, cooled it to 1400 K in 9 ps and then to 100 K, and relaxed it. r²SCAN at 500 eV (PAW, Γ point, dipole correction) then relaxed it for up to 12 steps, towards 0.12 eV/Å. Atoms tagged 0 stayed where the potentials put them, and those tagged 2 moved as one body. The undoped stacks' and crystalline oxides' values were calculated beforehand in the DFT code, with the same PAW files. A threshold shift is the vacuum step of a blank, which is the same stack with a layer of HfO₂, less this stack's.", "check_against_measurements": "This method missed its check: for six elements, differences between mean shifts were 0.32 V off, where 0.25 was allowed and predicting no change gives 0.44. That supports a large change's direction, and not its size. The other quantities are unchecked. No measured shift was compared for Ge.", "limits": "There is no silicon channel, gate metal or fixed charge, and the layer was put at the interface by hand. The potentials have no explicit long-range electrostatics. PET-MAD's energies favour large dipoles more than r²SCAN's do, so it probably exaggerates differences between layers. The slab's free faces can set its gap. The melt's height is fixed by an assumed volume for each oxide, which the added thickness mostly repeats.", "note": "This is one small glass. Its step scatters from glass to glass by 0.6 to 1.2 V, depending on the layer, so only the mean of many is a prediction. A state's shares are as the DFT code divides it among the atoms, and another division would give other shares.", "zero_of_the_shifts": "The blank only adds HfO₂ to HfO₂, which should shift nothing, yet its vacuum step lies 0.26 ± 0.05 V from that of the stack with no layer, for an unknown cause. So the zero of these shifts is unsure by about that much, and those from the blank were mostly more negative than the measured ones. This layer's mean shift is negative from the blank and positive from the stack with no layer, so the calculation doesn't show which way it moves a threshold.", "threshold_shift_of_all_cells_V": {"mean": -0.209, "standard_error": 0.072, "cells": 126, "mean_from_the_stack_with_no_layer": 0.06}, "r2SCAN": {"vacuum_step_hafnia_less_silica_eV": -0.544, "slab_gap_eV": 3.59, "highest_filled_state_shares": {"Si": 0.0, "O": 0.94, "Hf": 0.06, "Ge": 0.0, "Ta": 0.0}, "lowest_empty_state_shares": {"Si": 0.02, "O": 0.52, "Hf": 0.06, "Ge": 0.15, "Ta": 0.25}, "threshold_shift_V": -0.984, "largest_force_left_eV_per_angstrom": 0.062, "dopants": {"Ge": {"effective_coordination_number": 4.01, "oxygen_bond_angstrom": 1.764, "share_of_its_oxygens_on_Si": 0.14, "share_of_its_oxygens_on_Hf": 0.52}, "Ta": {"effective_coordination_number": 4.38, "oxygen_bond_angstrom": 1.89, "share_of_its_oxygens_on_Si": 0.33, "share_of_its_oxygens_on_Hf": 0.11}}, "Si_O_Si_bridges": 45, "oxygens_on_one_Si": 6, "O_O_bonds": 0}, "structure_from_the_learned_potentials": {"cell_angstrom": [10.5, 10.5, 29.0], "elements": "Si O O O O O O O O O Si O Si O O Si Si Si O O O O Si O O O O O Si O O Si O O O Si Si O O O O O O O O Si O Si O O Si Si Si O Si Si Si Si O O Si O O Si O O O Si O O Si O O O Hf Hf Hf O O Hf Hf O O O O Hf O O O Hf O O Hf O O O Hf O O Hf Hf Hf O Hf O O O O Hf O Hf O O O Hf Hf O O O O Hf O Hf O Hf O O O O Hf O O O O O O O Hf O O O O Hf Hf O O O O Ge Ge Ta Ta O O O Ge O O O O O Ge O O Ge O O O Ge", "tags": "1011111110001011000010010010010011111100010010001011111110001100110001112112111111112222111212121212212112212222211121222121221212221121112112221111111111111111111111111", "positions_angstrom": [[6.539, 4.587, 11.768], [1.604, 3.578, 8.507], [8.749, 1.76, 9.483], [9.824, 3.945, 10.127], [7.289, 5.85, 12.447], [8.46, 9.652, 9.673], [6.85, 0.038, 12.684], [5.715, 4.853, 10.386], [5.426, 9.346, 10.647], [5.848, 6.997, 8.87], [1.526, 3.075, 6.974], [8.261, 9.441, 5.243], [8.921, 2.731, 10.744], [1.726, 1.472, 6.909], [0.765, 9.261, 13.58], [0.295, 7.974, 12.744], [8.939, 3.014, 5.889], [4.393, 4.19, 6.916], [9.164, 0.213, 7.366], [5.529, 4.785, 5.858], [3.937, 0.919, 10.447], [5.599, 0.946, 6.072], [9.341, 0.075, 5.748], [4.043, 2.572, 16.834], [7.541, 5.536, 7.427], [2.897, 3.779, 6.31], [4.267, 10.264, 12.818], [0.413, 10.182, 5.486], [8.28, 0.438, 8.686], [1.629, 7.311, 12.071], [4.138, 5.215, 8.149], [7.196, 8.347, 5.875], [1.395, 5.431, 10.315], [5.88, 8.056, 13.011], [0.772, 0.347, 9.944], [0.844, 1.376, 11.218], [1.356, 9.451, 9.324], [5.4, 4.414, 13.01], [1.435, 9.415, 7.726], [3.192, 10.084, 5.838], [8.231, 4.339, 5.186], [10.168, 6.925, 13.833], [5.116, 2.912, 7.612], [6.744, 0.899, 8.401], [8.432, 7.014, 9.609], [7.1, 5.345, 5.868], [7.702, 2.66, 6.913], [7.386, 6.855, 8.371], [2.85, 9.157, 9.88], [7.171, 6.848, 5.187], [0.934, 3.956, 9.92], [4.831, 5.882, 9.469], [3.497, 0.983, 12.03], [7.572, 3.364, 11.41], [4.25, 9.991, 9.692], [9.265, 8.316, 10.144], [5.643, 9.478, 12.287], [1.708, 10.411, 6.47], [7.702, 8.119, 7.405], [9.097, 1.572, 5.097], [3.824, 3.93, 13.202], [3.859, 2.44, 12.603], [4.488, 10.1, 8.067], [6.295, 1.896, 7.21], [0.287, 8.275, 9.589], [1.907, 0.727, 12.239], [5.653, 8.899, 5.893], [4.717, 10.113, 6.458], [10.487, 3.394, 6.4], [1.543, 2.799, 10.868], [2.436, 6.114, 11.325], [3.727, 6.559, 10.446], [4.687, 5.962, 23.902], [1.376, 3.921, 17.162], [5.09, 9.353, 18.529], [6.126, 9.465, 22.376], [0.053, 2.38, 18.138], [6.078, 4.178, 18.438], [1.062, 6.037, 20.267], [7.765, 0.499, 19.828], [2.335, 7.713, 19.792], [8.306, 8.869, 17.713], [3.928, 2.105, 19.853], [6.459, 5.943, 20.275], [2.245, 5.964, 23.851], [0.875, 2.464, 22.371], [9.937, 9.464, 23.902], [5.011, 0.715, 22.085], [3.715, 6.265, 19.992], [5.22, 2.259, 18.493], [9.554, 3.887, 19.128], [10.26, 7.714, 22.088], [4.077, 0.338, 15.829], [5.012, 7.713, 22.089], [5.631, 9.363, 16.406], [10.261, 4.215, 22.086], [10.364, 9.548, 18.328], [2.245, 2.464, 23.844], [3.056, 8.867, 15.457], [8.791, 4.213, 23.479], [6.128, 2.464, 22.381], [7.664, 4.319, 19.801], [9.937, 5.964, 23.902], [7.681, 7.796, 19.756], [3.624, 9.362, 19.887], [5.011, 4.213, 22.088], [2.287, 0.712, 21.889], [10.119, 4.175, 14.506], [0.876, 5.965, 22.376], [2.245, 9.468, 23.849], [3.539, 4.212, 23.477], [7.496, 2.467, 23.858], [7.539, 4.21, 21.895], [9.245, 0.929, 18.601], [4.992, 5.976, 18.649], [0.048, 5.708, 18.635], [7.539, 0.719, 21.896], [1.018, 2.222, 20.029], [7.538, 7.714, 21.894], [4.686, 9.463, 23.9], [3.539, 0.712, 23.474], [9.084, 2.905, 16.68], [6.125, 5.963, 22.378], [6.873, 2.432, 20.128], [3.54, 7.712, 23.478], [7.496, 9.467, 23.849], [6.369, 9.429, 20.226], [2.289, 4.216, 21.89], [1.108, 9.531, 20.144], [8.79, 7.713, 23.478], [9.939, 2.462, 23.9], [10.26, 0.713, 22.084], [8.98, 9.303, 20.022], [6.183, 7.57, 18.369], [4.686, 2.461, 23.903], [5.538, 1.276, 14.926], [1.204, 0.643, 18.026], [2.415, 0.738, 19.721], [7.496, 5.965, 23.851], [9.855, 1.802, 11.748], [8.803, 6.2, 19.385], [2.288, 7.714, 21.894], [0.876, 9.464, 22.374], [8.791, 0.713, 23.479], [9.546, 8.289, 11.753], [7.414, 4.97, 15.06], [3.167, 3.924, 14.682], [7.573, 7.679, 15.15], [7.08, 0.907, 14.209], [3.498, 7.18, 16.076], [6.536, 6.51, 14.147], [0.253, 5.794, 15.17], [9.831, 6.037, 16.693], [0.203, 9.32, 16.312], [0.807, 7.647, 18.364], [3.015, 3.913, 16.428], [8.036, 10.439, 15.323], [2.914, 5.014, 12.414], [7.95, 2.4, 14.022], [2.015, 6.38, 15.482], [3.88, 0.343, 17.818], [1.4, 9.692, 15.149], [2.235, 0.728, 15.159], [6.358, 0.599, 18.366], [8.537, 3.577, 15.184], [4.885, 6.646, 15.103], [3.718, 7.722, 17.779], [3.794, 5.351, 17.066], [7.404, 9.081, 16.215]]}, "structure_after_r2SCAN": {"cell_angstrom": [10.5, 10.5, 29.0], "elements": "Si O O O O O O O O O Si O Si O O Si Si Si O O O O Si O O O O O Si O O Si O O O Si Si O O O O O O O O Si O Si O O Si Si Si O Si Si Si Si O O Si O O Si O O O Si O O Si O O O Hf Hf Hf O O Hf Hf O O O O Hf O O O Hf O O Hf O O O Hf O O Hf Hf Hf O Hf O O O O Hf O Hf O O O Hf Hf O O O O Hf O Hf O Hf O O O O Hf O O O O O O O Hf O O O O Hf Hf O O O O Ge Ge Ta Ta O O O Ge O O O O O Ge O O Ge O O O Ge", "tags": "1011111110001011000010010010010011111100010010001011111110001100110001112112111111112222111212121212212112212222211121222121221212221121112112221111111111111111111111111", "positions_angstrom": [[6.595, 4.483, 11.644], [1.604, 3.578, 8.507], [8.818, 1.742, 9.444], [9.863, 3.907, 10.177], [7.394, 5.741, 12.26], [8.467, 9.641, 9.66], [6.945, -0.123, 12.558], [5.764, 4.763, 10.276], [5.441, 9.229, 10.597], [5.848, 6.997, 8.87], [1.526, 3.075, 6.974], [8.261, 9.441, 5.243], [8.98, 2.657, 10.743], [1.726, 1.472, 6.909], [0.816, 9.2, 13.45], [0.33, 7.896, 12.663], [8.939, 3.014, 5.889], [4.393, 4.19, 6.916], [9.164, 0.213, 7.366], [5.529, 4.785, 5.858], [3.969, 0.812, 10.422], [5.599, 0.946, 6.072], [9.341, 0.075, 5.748], [4.159, 2.293, 16.684], [7.541, 5.536, 7.427], [2.897, 3.779, 6.31], [4.366, 10.172, 12.806], [0.413, 10.182, 5.486], [8.28, 0.438, 8.686], [1.692, 7.261, 12.014], [4.138, 5.215, 8.149], [7.196, 8.347, 5.875], [1.449, 5.386, 10.302], [5.945, 7.911, 12.926], [0.833, 0.275, 9.974], [0.921, 1.321, 11.226], [1.377, 9.387, 9.318], [5.478, 4.364, 12.903], [1.435, 9.415, 7.726], [3.192, 10.084, 5.838], [8.231, 4.339, 5.186], [10.234, 6.792, 13.698], [5.116, 2.912, 7.612], [6.744, 0.899, 8.401], [8.435, 6.996, 9.595], [7.1, 5.345, 5.868], [7.702, 2.66, 6.913], [7.386, 6.855, 8.371], [2.869, 9.05, 9.849], [7.171, 6.848, 5.187], [0.965, 3.915, 9.935], [4.866, 5.849, 9.451], [3.59, 0.893, 12.009], [7.583, 3.227, 11.345], [4.264, 9.892, 9.672], [9.271, 8.298, 10.113], [5.716, 9.336, 12.225], [1.708, 10.411, 6.47], [7.702, 8.119, 7.405], [9.097, 1.572, 5.097], [3.915, 3.835, 13.104], [4.026, 2.359, 12.487], [4.488, 10.1, 8.067], [6.295, 1.896, 7.21], [0.285, 8.226, 9.542], [2.0, 0.702, 12.248], [5.653, 8.899, 5.893], [4.717, 10.113, 6.458], [10.487, 3.394, 6.4], [1.599, 2.747, 10.85], [2.497, 6.054, 11.307], [3.799, 6.51, 10.465], [4.963, 5.585, 23.632], [1.529, 3.676, 17.047], [5.318, 9.015, 18.289], [6.402, 9.088, 22.105], [0.285, 2.025, 17.944], [6.31, 3.829, 18.166], [1.327, 5.666, 19.99], [7.993, 0.127, 19.56], [2.589, 7.35, 19.526], [8.49, 8.593, 17.511], [4.192, 1.751, 19.634], [6.713, 5.59, 20.003], [2.521, 5.587, 23.58], [1.151, 2.087, 22.1], [10.213, 9.087, 23.631], [5.287, 0.338, 21.814], [3.987, 5.928, 19.733], [5.457, 1.921, 18.26], [9.801, 3.511, 18.944], [10.536, 7.337, 21.817], [4.273, 0.077, 15.617], [5.288, 7.336, 21.818], [5.824, 9.085, 16.154], [10.537, 3.838, 21.816], [10.603, 9.197, 18.133], [2.521, 2.087, 23.573], [3.211, 8.626, 15.236], [9.067, 3.835, 23.208], [6.404, 2.087, 22.11], [7.907, 3.963, 19.534], [10.213, 5.586, 23.631], [7.931, 7.423, 19.481], [3.872, 9.025, 19.656], [5.287, 3.836, 21.817], [2.563, 0.334, 21.618], [10.288, 3.966, 14.258], [1.152, 5.588, 22.105], [2.521, 9.09, 23.578], [3.815, 3.834, 23.206], [7.772, 2.09, 23.587], [7.815, 3.832, 21.624], [9.475, 0.582, 18.354], [5.248, 5.629, 18.387], [0.309, 5.323, 18.374], [7.815, 0.342, 21.624], [1.272, 1.856, 19.788], [7.814, 7.336, 21.624], [4.962, 9.086, 23.629], [3.815, 0.335, 23.203], [9.294, 2.656, 16.47], [6.401, 5.586, 22.107], [7.103, 2.066, 19.86], [3.816, 7.335, 23.207], [7.772, 9.09, 23.578], [6.618, 9.056, 19.956], [2.565, 3.838, 21.619], [1.363, 9.168, 19.886], [9.066, 7.336, 23.207], [10.215, 2.085, 23.628], [10.536, 0.336, 21.813], [9.23, 8.933, 19.793], [6.406, 7.23, 18.091], [4.962, 2.084, 23.632], [5.769, 1.109, 14.872], [1.441, 0.29, 17.793], [2.688, 0.376, 19.465], [7.772, 5.588, 23.58], [9.92, 1.723, 11.726], [9.038, 5.823, 19.09], [2.564, 7.336, 21.623], [1.152, 9.087, 22.104], [9.067, 0.336, 23.208], [9.568, 8.248, 11.709], [7.597, 4.747, 14.846], [3.251, 3.714, 14.559], [7.771, 7.445, 14.961], [7.269, 0.711, 14.084], [3.636, 6.943, 15.872], [6.684, 6.305, 13.997], [0.399, 5.594, 14.942], [9.994, 5.753, 16.472], [0.38, 8.994, 16.118], [1.048, 7.282, 18.113], [3.156, 3.644, 16.298], [8.251, 10.2, 15.128], [2.968, 4.929, 12.375], [8.136, 2.189, 13.842], [2.16, 6.163, 15.272], [4.103, 0.034, 17.599], [1.566, 9.491, 14.999], [2.405, 0.518, 15.042], [6.582, 0.251, 18.111], [8.74, 3.362, 14.998], [5.04, 6.394, 14.952], [3.907, 7.458, 17.557], [3.933, 5.086, 16.884], [7.603, 8.848, 16.015]]}, "run_times": ["melt and quench of 2 cells with the learned potential PET-MAD, 64 runs (169 atoms): 2,138 to 6,758 s each on 4 vCPUs (AMD EPYC, Intel Xeon).", "r²SCAN relaxation, 127 runs (169 atoms): 109 to 902 s each on 16 vCPUs (AMD EPYC, Intel Xeon).", "HSE06 single point, 4 runs (169 atoms): 449 to 876 s each on 16 vCPUs (AMD EPYC, Intel Xeon)."]}